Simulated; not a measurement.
{"formula": "Ag2HgHF6", "space_group": "Pc", "property": "relaxed structure and formation energy", "method": {"name": "r²SCAN", "program": "dft", "known_error": "On oxides and halides in our tests, it missed measured formation enthalpies by 0.07 eV per atom and volumes by 1% on average. Its competing phases and elements may have used any of our builds. Put on one zero, their energies agreed within 0.13 meV per atom in nine of ten, but about one magnetic run in fifty ended in another state."}, "notes": ["A learned potential took the relaxation's first steps, and DFT finished it. No distortion of lower symmetry was looked for, except any that an order of spins or orbitals brings, so the crystal may be unstable against one.", "The values with spin–orbit coupling rest on a further run, with no atom moved and the spins started along c. All the others leave it out.", "The hull is built from a list of measured and predicted phases of these elements, in the same method. Most of those were relaxed by a learned potential and then loosely by DFT, which in a few left the potential's cell as it was.", "In our tests the cohesive energies of 22 transition metals missed by 0.4 eV per atom on average, and a compound carries its elements' errors in proportion.", "A label such as Ag1 counts that element's sites, in the structure's order.", "The formation energy is relative to fcc Ag, solid Hg, H₂ molecules and F₂ molecules.", "Our list of phases has no other structure of this formula, so none was compared.", "r²SCAN can choose the wrong magnetic order, or give one to a crystal that really has none."], "caution": "Some of these results are doubtful; see the notes after them.", "values": {"formation_energy_eV_per_atom": -1.398, "energy_above_hull_meV_per_atom": 65, "cohesive_energy_eV_per_atom": 2.78, "band_gap_eV": 0.22, "gap_is_direct": false, "least_direct_gap_eV": 0.24, "density_g_per_cm3": 6.06, "volume_Å3_per_atom": 14.57, "magnetic_order": "ferromagnetic", "kind_of_order_is_decided_in_this_method": true, "net_moment_μB_per_formula_unit": 1.0, "formation_energy_with_spin_orbit_eV_per_atom": -1.394, "band_gap_with_spin_orbit_eV": 0.21, "dimensions_of_bonding": 3, "is_polar": true, "nearest_neighbours_Å": {"H–F": 1.02, "Hg–F": 2.07, "Ag–F": 2.12}, "neighbours": {"Ag1": "6 F at 2.25 to 2.60 Å [AgF₆ octahedron, uneven bonds, angles 73 to 110°]", "Ag2": "6 F (4 at 2.12 to 2.20 and 2 at 2.51 to 2.63 Å) [AgF₆ octahedron, uneven bonds, angles 76 to 105°]", "Hg": "5 F at 2.07 to 2.57 Å [1 more F at 2.89 Å]", "H": "2 F at 1.02 and 1.32 Å (178° apart)", "F1 and F4": "2 Ag at 2.12 to 2.30 Å and 1 Hg at 2.37 to 2.39 Å", "F2": "1 H at 1.02 Å and 2 Ag at 2.43 and 2.63 Å (Ag–F–Ag 101°)", "F3": "1 H at 1.32 Å, 2 Ag at 2.17 and 2.60 Å and 1 Hg at 2.57 Å", "F5 and F6": "1 Hg at 2.07 to 2.12 Å and 2 Ag at 2.20 to 2.51 Å"}, "shortest_distances_of_other_pairs_Å": {"Ag–Hg": 3.51, "Ag–Ag": 3.82}, "lowest_mixture_of_other_formulas": [{"formula": "AgHgF4", "space_group": "I4/mcm", "share_of_atoms": 0.6, "formation_energy_eV_per_atom": -1.477, "structure_is_from": "Alexandria"}, {"formula": "AgHF2", "space_group": "I4/mcm", "share_of_atoms": 0.4, "formation_energy_eV_per_atom": -1.444, "structure_is_by_analogy": true}], "energy_above_that_mixture_meV_per_atom": 65}, "structure": {"cell": {"a": 6.116, "b": 4.538, "c": 11.862, "beta": 117.76}, "sites": [["Ag", "2a", 0, 0.2095, 0], ["Ag", "2a", 0.3508, 0.2649, 0.3723], ["Hg", "2a", 0.6672, 0.2713, 0.1896], ["H", "2a", 0.1582, 0.2617, 0.6905], ["F", "2a", 0.0313, 0.4666, 0.3641], ["F", "2a", 0.0564, 0.0788, 0.6842], ["F", "2a", 0.2949, 0.4969, 0.7021], ["F", "2a", 0.3578, 0.0117, 0.5237], ["F", "2a", 0.645, 0.0558, 0.3425], ["F", "2a", 0.7052, 0.4508, 0.0389]], "relaxed_in": "r²SCAN", "before_relaxation": {"source": "a calculated one from the Alexandria database", "space_group": "P2_1/c", "cell": {"a": 6.182, "b": 4.776, "c": 12.051, "beta": 119.23}, "sites": [["Ag", "4e", 0.3275, 0.0298, 0.8155], ["Hg", "2a", 0, 0, 0], ["H", "2d", 0.5, 0, 0.5], ["F", "4e", 0.0295, 0.6854, 0.3477], ["F", "4e", 0.3417, 0.7416, 0.6751], ["F", "4e", 0.3867, 0.2013, 0.4879]]}}, "notes_on_the_results": {"notes": ["The crystal's relaxation began in space group P2_1/c with 20 atoms in the primitive cell, and didn't keep that symmetry.", "Through its 6 F, each Ag shares edges with 1 Ag and 1 Hg, and corners with 4 Ag (Ag–F–Ag 119 to 129°) and 3 Hg. Through its 5 F, Hg shares edges with 2 Ag, and corners with 6 Ag.", "The band gap is indirect, from the zone-boundary point k = (0, 0.5, 0.5) to the zone-boundary point k = (0.5, 0.5, 0). Both edges of the gap belong to the minority spin. The least direct gap within one spin lies at the zone-boundary point k = (0.5, 0.5, 0). Here k is in the reciprocal axes of the conventional cell.", "Spin–orbit coupling changes the gap by at most a third, and on average narrows the direct gaps by under a third of the least one, so the bands are taken not to be inverted by it.", "Without a U, the gap in r²SCAN of a compound with moments on an open d shell can be several times too narrow."]}, "run_times": {"relaxation_and_ground_state": ["The learned potential PET-MAD, first guess at the structure, which DFT may not use (20 atoms): 11 s on 4 vCPUs (AMD EPYC).", "r²SCAN single point, 2 runs (20 atoms): 22 s (80 k-points, light settings) and 26 s (36 k-points, spin-polarised) on 4 vCPUs (Intel Xeon).", "r²SCAN single point, 19 runs (spin-polarised): from 5 s (20 atoms, 80 k-points, light settings) to 2.6 min (40 atoms, 160 k-points) on 16 vCPUs, summing to 11 min.", "r²SCAN relaxation, 2 runs (spin-polarised): 70 s (20 atoms, 140 k-points, 9 steps) and 4.0 min (40 atoms, 40 k-points, 15 steps) on 16 vCPUs (Intel Xeon).", "r²SCAN single point (20 atoms, 80 k-points, spin-polarised, light settings): 46 s on 16 vCPUs (Intel Xeon).", "r²SCAN single point, 4 runs (40 atoms, 160 k-points, spin-polarised): 3.4 to 5.2 min each on 16 vCPUs (Intel Xeon), summing to 17 min.", "r²SCAN single point (20 atoms, 140 k-points, spin-polarised): 3.4 min on 4 vCPUs (Intel Xeon).", "r²SCAN relaxation, 3 runs (40 atoms, 40 k-points, spin-polarised): from 2.5 min to 4.7 min (both of those: 7 steps) on 16 vCPUs (Intel Xeon), summing to 11 min.", "r²SCAN single point with band energies, 4 runs (20 atoms, spin-polarised): from 2.4 min (140 k-points, bands at 20 k-points) to 6.8 min (140 k-points, bands at 152 k-points) on 4 vCPUs (Intel Xeon), summing to 17 min.", "r²SCAN+SOC single point with band energies (20 atoms, 48 k-points, bands at 20 k-points): 20 min on 4 vCPUs (Intel Xeon).", "r²SCAN+SOC single point with band energies (20 atoms, 48 k-points, with a search for the band edges over many further k-points): 19 min on 16 vCPUs (Intel Xeon).", "Together these used 20 vCPU-hours."]}}